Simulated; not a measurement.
{"formula": "LaYNi4Sn2", "space_group": "P-6m2", "property": "relaxed structure and formation energy", "method": {"name": "r²SCAN", "program": "dft", "known_error": "On alloys and other crystals with few anions or none in our tests, it missed measured formation enthalpies by 0.05 eV per atom and volumes by 1.5% on average. Its competing phases and elements may have used any of our builds. Put on one zero, their energies agreed within 0.13 meV per atom in nine of ten, but about one magnetic run in fifty ended in another state."}, "notes": ["A learned potential took the relaxation's first steps, and DFT finished it. No distortion of lower symmetry was looked for, except any that an order of spins or orbitals brings, so the crystal may be unstable against one.", "The values with spin–orbit coupling rest on a further run, with no atom moved. All the others leave it out.", "The hull is built from a list of measured and predicted phases of these elements, in the same method. Most of those were relaxed by a learned potential and then loosely by DFT, which in a few left the potential's cell as it was.", "In our tests the cohesive energies of 22 transition metals missed by 0.4 eV per atom on average, and a compound carries its elements' errors in proportion.", "The states at the Fermi level are averaged over about 0.1 eV.", "A label such as Ni1 counts that element's sites, in the structure's order.", "Our list of phases has no other structure of this formula, so none was compared.", "r²SCAN puts grey tin, the reference for Sn, about 0.1 eV per atom too far below white tin, the metal (against the real difference in Mehl et al., arXiv:2010.07168). So a metal's formation energy can be about 0.1 eV too high for each Sn atom, as our fit to measured intermetallics also finds, with a wide scatter. That changes its energy above the hull only where elemental Sn is a competing phase."], "values": {"formation_energy_eV_per_atom": -0.47, "energy_above_hull_meV_per_atom": 71, "cohesive_energy_eV_per_atom": 4.62, "band_gap_eV": 0.0, "states_at_fermi_level_per_eV_per_atom": 0.68, "unenhanced_sommerfeld_coefficient_mJ_per_K2_per_mol_of_atoms": 1.61, "density_g_per_cm3": 7.71, "volume_Å3_per_atom": 18.85, "magnetic_order": "none", "formation_energy_with_spin_orbit_eV_per_atom": -0.471, "band_gap_with_spin_orbit_eV": 0.0, "states_at_fermi_level_with_spin_orbit_per_eV_per_atom": 0.69, "dimensions_of_bonding": 3, "is_polar": false, "nearest_neighbours_Å": {"Ni–Sn": 2.57, "Y–Ni": 2.77, "La–Ni": 2.98}, "neighbours": {"La": "8 Ni (2 at 2.98 and 6 at 3.11 Å) and 6 Sn at 3.49 Å", "Y": "8 Ni (2 at 2.77 and 6 at 2.99 Å) and 6 Sn at 3.33 Å", "Ni1": "3 Sn at 2.57 Å, 4 Ni (3 at 2.76 and 1 at 3.25 Å), 1 La at 2.98 Å and 3 Y at 2.99 Å", "Ni2": "3 Sn at 2.58 Å, 3 Ni at 2.76 Å, 1 Y at 2.77 Å and 3 La at 3.11 Å", "Sn": "6 Ni (3 at 2.57 and 3 at 2.58 Å), 3 Y at 3.33 Å and 3 La at 3.49 Å [distorted icosahedron]"}, "lowest_mixture_of_other_formulas": [{"formula": "YNi5", "space_group": "P6/mmm", "share_of_atoms": 0.429, "formation_energy_eV_per_atom": -0.292, "structure_is_from": "the Materials Project"}, {"formula": "LaNiSn2", "space_group": "Cmcm", "share_of_atoms": 0.214, "formation_energy_eV_per_atom": -0.698, "structure_is_from": "the Materials Project"}, {"formula": "La4Ni2Sn5", "space_group": "C2/m", "share_of_atoms": 0.196, "formation_energy_eV_per_atom": -0.776, "structure_is_by_analogy": true}, {"formula": "YNiSn", "space_group": "Pnma", "share_of_atoms": 0.161, "formation_energy_eV_per_atom": -0.708, "structure_is_from": "the Materials Project"}], "energy_above_that_mixture_meV_per_atom": 71}, "structure": {"cell": {"a": 4.349, "c": 9.207}, "sites": [["La", "1a", 0, 0, 0], ["Y", "1d", "1/3", "2/3", 0.5], ["Ni", "2g", 0, 0, 0.3237], ["Ni", "2h", "1/3", "2/3", 0.1996], ["Sn", "2i", "2/3", "1/3", 0.263]], "relaxed_in": "r²SCAN", "before_relaxation": {"source": "a calculated one from the Open Quantum Materials Database", "space_group": "P-6m2", "cell": {"a": 4.405, "c": 8.999}, "sites": [["La", "1a", 0, 0, 0], ["Y", "1d", "1/3", "2/3", 0.5], ["Ni", "2g", 0, 0, 0.3319], ["Ni", "2h", "1/3", "2/3", 0.1881], ["Sn", "2i", "2/3", "1/3", 0.2646]]}}, "notes_on_the_results": {"notes": ["The formation energy is relative to double hcp La, hcp Y (ferromagnetic in r²SCAN, unlike the real metal; the moments lower that metal by about 40 meV per Y atom), ferromagnetic fcc Ni and grey Sn.", "No lower state came from starting with parallel or opposed spins."]}, "run_times": {"relaxation_and_ground_state": ["The learned potential PET-OMat, first guess at the structure, which DFT may not use (8 atoms): 8 s on 4 vCPUs (AMD EPYC).", "r²SCAN single point, 11 runs: from 11 s (8 atoms, 256 k-points, light settings) to 50 s (16 atoms, 128 k-points, spin-polarised, light settings) on 4 vCPUs (AMD EPYC), summing to 4.7 min.", "r²SCAN relaxation (8 atoms, 405 k-points, 7 steps): 32 s on 4 vCPUs (AMD EPYC).", "r²SCAN single point with band energies (8 atoms, 405 k-points, bands at 128 k-points): 22 s on 4 vCPUs (AMD EPYC).", "r²SCAN single point with density of states (8 atoms, 196 k-points, 1,568-point k-mesh for the density of states): 19 s on 4 vCPUs (AMD EPYC).", "r²SCAN+SOC single point with density of states (8 atoms, 196 k-points, 1,568-point k-mesh for the density of states): 28 s on 16 vCPUs (AMD EPYC).", "Together these used 32 vCPU-minutes."]}}